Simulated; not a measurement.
{"formula": "Ba3Sr", "space_group": "P2/m", "property": "Bader charges", "method": {"name": "r²SCAN, with Bader's analysis of the density", "program": "our DFT code", "known_error": "In our tests on over 100 crystals, our DFT code's and VASP's mean charges of an element differed by 0.01 e in the median, and by about 0.3 e at most, in perchlorates, where our DFT code's match a calculation with all the electrons."}, "notes": ["Sites are numbered by element in the order of the structure's list, and are given only where an element's atoms differ by 0.05 e or more.", "A Bader charge is not an oxidation state: in a salt it's usually smaller, and in an alloy it also counts how the atoms share the space.", "Our own script averages the atoms' charges, and gives any maximum of the density on a bond between two like atoms of a non-metal or metalloid to those atoms."], "caution": "Some of these results are doubtful; see the notes after them.", "values": {"mean_charges_e": null}, "structure": {"cell": {"a": 4.338, "b": 7.161, "c": 16.474, "beta": 96.17}, "sites": [["Ba", "2m", 0.2921, 0, 0.7531], ["Ba", "2n", 0.0833, 0.5, 0.3747], ["Ba", "2n", 0.3687, 0.5, 0.1231], ["Sr", "1a", 0, 0, 0], ["Sr", "1g", 0.5, 0, 0.5]], "relaxed_in": "r²SCAN", "starting_structure": "a calculated one from the Alexandria database"}, "ground_state": {"method": "r²SCAN", "program": "our DFT code", "energy_above_hull_meV_per_atom": 0, "magnetic_order": "antiferromagnetic"}, "notes_on_the_results": {"notes": ["A run for this analysis departs from the ground state's: a moment differs by 0.15 μB. So one of the two isn't converged, or they are in different states. For that reason its figures, which follow, don't count as the crystal's values.", "Bader charges, in e, as each element's mean: Ba +0.09 and Sr −0.27.", "Where an element's atoms differ, their charges by site are: Ba1 +0.04, Ba2 +0.18 and Ba3 +0.05.", "The atoms' regions have mean volumes, in Å³, of: Ba 62.3 and Sr 67.5.", "The remaining notes are on the crystal's structure and ground state.", "The crystal's relaxation began in space group P2/m with 4 atoms in the primitive cell, and didn't keep that symmetry.", "DFT often gives a metal weak moments that the real one lacks, so this one's may not be real.", "Against the structure on which the magnetic orders were first compared, the lowest one's relaxation strains the crystal by up to 3.3% and shifts atoms by up to 0.19 Å."]}, "run_times": {"this_property": ["Our DFT code, r²SCAN single point with Bader charges (16 atoms, 90 k-points, spin-polarised): 13 min on 16 vCPUs (AMD EPYC)."]}}